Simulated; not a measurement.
{"step": "BF2* → BF* + F*", "face": "Pt(111)", "about": "Part of a network of reactions for the thermal atomic layer deposition of Pt on itself. The slab was cut from the crystal at rev-vdW-DF2's lattice (a = 3.954 Å), and is 6.8 Å thick, with its lowest 50% of atoms held. In rev-vdW-DF2's tests of this slab with Cl, CO and an adatom, a finer k-mesh than the energies' moved an energy of adsorption by up to 0.02 eV (1.5%), a wider cell (where the site was the same) by 0.03 eV (1.7%), and more held layers by 0.04 eV (2.7%), where the percentages are of those energies' mean size.", "method": "Plane-wave PAW DFT in our DFT code. rev-vdW-DF2 made the structures and vibrations, from starts that learned potentials proposed, and r²SCAN+rVV10, optB88-vdW and RPBE are single points on those structures. optB88-vdW is close kin to rev-vdW-DF2, so their agreement shows little, and RPBE has no dispersion, so it binds large fragments too weakly. A star marks what is adsorbed. Each fragment is alone in its cell on a clean face, where a film that grows is crowded and rough. Energies are electronic, with no zero-point energy unless they say so. The slab is Pt76, with its lowest 38 atoms held, in a cell of 1.29 nm² by 22.5 Å, with a dipole correction. Its k-mesh is 2×2 shifted for structures and 3×3 shifted for energies, which are extrapolated from a Gaussian smearing of 0.2 eV. Each energy had a search for lower electronic states. rev-vdW-DF2's also tested for a magnet, and the other methods have spin only where it found one. Wavenumbers are with the slab held still, so by the reduced mass the stretch of a bond to one of its atoms is too low, by up to about half where that atom is much the lighter. Reactants and products are each at their lowest found, and apart, from runs that aren't among those timed here. Atoms count as bonded within 1.22 times the sum of their covalent radii plus 0.1 Å, and hollows of different stacking aren't told apart.", "search": "The learned potential PET-MAD began 18 scans and 40 guesses with the bonds half made, and refined the lowest, which it also tried at 24 other places. Another learned potential climbed from 32 copies of the lowest tops. DFT tried 1 of the lowest paths, and a lower one may exist. Moves between sites and conformers are taken to be faster than the step. One calculator jumped between all these structures, which is the likely cause of any warning on its trajectory's energy.", "known_errors": ["Against 15 barriers of small molecules on Ru, Rh, Ir and NiAl, derived from measurements (three are those of functionals that match molecular beams, one of them RPBE), the mean absolute error was 0.41 eV (46% of the mean size) in rev-vdW-DF2, 0.50 (55%) in r²SCAN+rVV10, 0.35 (39%) in optB88-vdW and 0.16 (18%) in RPBE. On average rev-vdW-DF2 put the 7 from the gas 0.56 eV (77%) too low, the 5 splittings on the surface 0.29 eV (31%) too low and the 3 recombinations 0.28 eV (22%) too high. In rev-vdW-DF2, 29 differences between them of over 0.2 eV (0.87 on average) were 58% off, and 86% had the right sign. So rev-vdW-DF2 missed our pass mark (0.2 eV and 25%, with differences under 50% off and 85% right in sign). RPBE met it. Trends between faces are barely tested. No measured case had a halogen, a precursor or a large ligand, or was on Mo or a silicide.", "A random 162 steps were searched again on PET-MAD alone, about three times as hard and from another seed. In rev-vdW-DF2 its top was over 0.1 eV lower (about 14% of a typical barrier) in 24, and that much higher in 11. Only 10 of the lower ones were converged saddles that lead to the products, and those were at most 0.5 eV lower.", "As a test of the program alone, VASP made r²SCAN+rVV10 single points on the same structures for 1099 steps of smaller fragments without spin. Its barriers differed from our DFT code's by a mean 0.004 eV (0.6% of their mean size), and by at most 0.03."], "outcome": "The top is a saddle that was converged on DFT's forces, with a negative curvature along its mode. DFT relaxations from its two sides gave the structures before and after it. Those could stop at 0.05 eV/Å, so either may be a shelf and no true minimum.", "top_above_the_reactants_eV": {"rev-vdW-DF2": 1.36, "r²SCAN+rVV10": 1.31, "optB88-vdW": 1.41, "RPBE": 1.47, "range": "0.16 eV, 12% of their mean size (0.10 eV without RPBE)"}, "reaction_energy_eV": {"rev-vdW-DF2": 1.1, "r²SCAN+rVV10": 1.02, "optB88-vdW": 1.18, "RPBE": 1.16, "range": "0.16 eV, 14% of their mean size (0.16 eV without RPBE)", "signs": "agree"}, "rates": {"about": "By transition-state theory, at kT/h over the highest in free energy of the top and the two sides, with no tunnelling, diffusion or count of equivalent paths. Where two fragments meet, a constant is per site, and is to be multiplied by both coverages. The adsorbate's atoms vibrate harmonically on a rigid slab, with imaginary modes and those under 50 cm⁻¹ raised to that, which understates the entropy of what is loosely bound.", "°C": [200, 300, 400], "forward": {"rev-vdW-DF2_zero_point_change_to_the_top_eV": -0.06, "rev-vdW-DF2_prefactor_over_the_top_at_300_°C_per_s": "1.3e+12", "log10_rate_constant_per_s": {"rev-vdW-DF2": [-1.8, 0.7, 2.4], "r²SCAN+rVV10": [-1.2, 1.1, 2.8], "optB88-vdW": [-2.4, 0.2, 2.0], "RPBE": [-3.0, -0.3, 1.6], "range": [1.8, 1.4, 1.2], "range_without_RPBE": [1.2, 0.9, 0.8]}}, "backward": {"rev-vdW-DF2_zero_point_change_to_the_top_eV": -0.01, "rev-vdW-DF2_prefactor_over_the_top_at_300_°C_per_s": "3.8e+12", "log10_rate_constant_per_s": {"rev-vdW-DF2": [9.9, 10.4, 10.7], "r²SCAN+rVV10": [9.6, 10.2, 10.5], "optB88-vdW": [10.2, 10.6, 10.9], "RPBE": [9.4, 9.9, 10.4], "range": [0.8, 0.7, 0.5], "range_without_RPBE": [0.6, 0.4, 0.4]}}}, "in_rev-vdW-DF2": {"apart": {"BF2*": "B to 1 Pt", "BF*": "B to 3 Pt", "F*": "F to 1 Pt"}, "along_the_path": {"before": {"eV_against_the_top_on_the_structures_mesh": -1.26, "parting_F1–B2_Å": 1.35, "bonded": "B to 2 Pt"}, "top": {"eV_against_the_top_on_the_structures_mesh": 0.0, "parting_F1–B2_Å": 2.36, "bonded": "F to 1 Pt; B to 2 Pt"}, "after": {"eV_against_the_top_on_the_structures_mesh": -0.24, "parting_F1–B2_Å": 3.39, "bonded": "F to 1 Pt; B to 3 Pt"}}, "at_the_top": {"bonds_to_the_slab_Å": {"F1–Pt(s)": [2.02], "B2–Pt(s)": [2.05, 2.05]}, "own_bonds_Å": {"B2–F3": 1.3}, "bader_charge_e": -0.01, "bader_charges_e": {"F1": -0.57, "B2": 1.37, "F3": -0.81}, "work_function_eV": {"clean": 5.95, "with_it": 6.26}, "d_band_centre_of_the_bonded_atoms_when_clean_eV": -2.18, "largest_move_of_a_slab_atom_Å": 0.11, "wavenumbers_cm-1": "207i 74 112 155 240 357 433 444 1353", "structure_Å": "F1 0.00 0.00 2.04; B2 -2.29 -0.26 1.57; F3 -2.57 -0.30 2.84; Pt(s) 0.35 0.04 0.05; Pt(s) -2.31 1.17 0.11; Pt(s) -1.98 -1.66 0.11"}}, "run_times": ["a search for a fragment's poses with the learned potential PET-MAD (79 atoms): 281 s on 16 vCPUs (AMD EPYC).", "a search for a step's saddles with the learned potential PET-MAD (79 atoms): 771 s on 16 vCPUs (AMD EPYC).", "rev-vdW-DF2 search for a saddle and its ends in our DFT code, with the learned potential PET-MAD choosing the steps (79 atoms): 593 s on 16 vCPUs (Intel Xeon).", "rev-vdW-DF2 relaxation of a slab in our DFT code (76 atoms): 85 s on 16 vCPUs (Intel Xeon).", "rev-vdW-DF2 single point on a slab in our DFT code, with a search for lower electronic states, 3 runs (76 to 79 atoms): 46 to 531 s each on 16 vCPUs (AMD EPYC, Intel Xeon).", "r²SCAN+rVV10 single point on a slab in our DFT code, with a search for lower electronic states, 2 runs (76 to 79 atoms): 208 to 366 s each on 16 vCPUs (AMD EPYC).", "optB88-vdW single point on a slab in our DFT code, with a search for lower electronic states, 2 runs (76 to 79 atoms): 71 to 144 s each on 16 vCPUs (AMD EPYC, Intel Xeon).", "RPBE single point on a slab in our DFT code, with a search for lower electronic states, 2 runs (76 to 79 atoms): 78 to 253 s each on 16 vCPUs (AMD EPYC, Intel Xeon).", "searches for saddles and their ends with a learned potential, and not DFT (79 atoms): 17 s on one shared H100.", "rev-vdW-DF2 force constants of an adsorbate by finite differences in our DFT code (79 atoms): 766 s on 16 vCPUs (Intel Xeon)."]}